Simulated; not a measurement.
{"formula": "TlBa2Cu2CmO7", "space_group": "Pmm2", "property": "relaxed structure and formation energy", "method": {"name": "r²SCAN+U (U = 3 eV on Cu)", "program": "dft", "known_error": "On oxides, oxysalts and halides of mono- and divalent Cu in our tests, each left out of the fit of its elements' energies, it missed measured formation enthalpies by 0.02 eV per atom on average."}, "notes": ["DFT took every step of the relaxation. No distortion of lower symmetry was looked for, except any that an order of spins or orbitals brings, so the crystal may be unstable against one.", "The values with spin–orbit coupling rest on a further run, with no atom moved and the spins started along c. All the others leave it out. With Pa to Cm we haven't tested the coupling's effect on the formation energy against measurement, and it can differ much between functionals and between programs.", "The hull is built from a list of measured and predicted phases of these elements, in the same method. Most of those were relaxed by a learned potential and then loosely by DFT, which in a few left the potential's cell as it was.", "The energies of the metals with a U, and of O₂, F₂ and Cl₂, each have a shift that is fitted to measured formation enthalpies.", "The density takes Cm's mass number as 247.", "A label such as O1 counts that element's sites, in the structure's order.", "Our list of phases has no other structure of this formula, so none was compared.", "Nearly all the compounds of Cm from which the hull is built are copies of like elements' compounds, so a missing competing phase is likelier than usual.", "Curium has no stable isotope, so this crystal is radioactive.", "Its gap is called direct or indirect in the zone of the magnetic cell, which is twice as large as the crystal's primitive cell and folds its bands.", "Its band edges weren't searched for again with spin–orbit coupling, so its gap with that may be too wide. Its two gaps alone don't show whether spin–orbit coupling has inverted the bands.", "In our tests on ten oxides and oxychlorides of divalent Cu, the gap in r²SCAN with a U missed measured ones by 0.4 eV on average, and was from 1.0 too narrow to 0.4 too wide.", "With spin–orbit coupling a gap in r²SCAN+U is usually too narrow, unless the bands are inverted, so it needn't be nearer the real one than the gap without.", "r²SCAN+U can choose the wrong magnetic order, or give one to a crystal that really has none.", "Where Cu is beyond divalent, the gap and the moments can be false: r²SCAN with a U gave both to LaCuO₃, whose films are paramagnetic metals (Wang et al., arXiv:2504.07369, 2025)."], "caution": "Some of these results are doubtful; see the notes after them.", "values": {"formation_energy_eV_per_atom": -2.074, "energy_above_hull_meV_per_atom": 0, "band_gap_eV": 0.41, "gap_is_direct": false, "least_direct_gap_eV": 0.71, "density_g_per_cm3": 8.36, "volume_Å3_per_atom": 14.74, "magnetic_order": "antiferromagnetic", "kind_of_order_is_decided_in_this_method": true, "net_moment_μB_per_formula_unit": 0.0, "formation_energy_with_spin_orbit_eV_per_atom": -2.063, "band_gap_with_spin_orbit_eV": 0.14, "dimensions_of_bonding": 3, "is_polar": true, "nearest_neighbours_Å": {"Cu–O": 1.95, "Tl–O": 2.11, "Cm–O": 2.46, "Ba–O": 2.63}, "neighbours": {"Tl": "4 O (2 at 2.11 and 2 at 2.33 Å) [TlO₄, with angles of 95, 113 and 164°]", "Ba": "9 O at 2.63 to 2.95 Å", "Cu": "5 O (2 at 1.95, 2 at 1.97 and 1 at 2.51 Å) [CuO₅ square pyramid]", "Cm": "8 O (6 at 2.46 and 2 at 2.47 Å) [CmO₈ cube]", "O1": "2 Tl at 2.33 Å (113° apart) and 2 Ba at 2.63 Å", "O2": "1 Tl at 2.11 Å, 1 Cu at 2.51 Å and 4 Ba (2 at 2.76 and 2 at 2.85 Å)", "O3 and O4": "2 Cu at 1.95 to 1.97 Å (168 to 169° apart), 2 Cm at 2.46 to 2.47 Å and 2 Ba at 2.93 to 2.95 Å"}, "shortest_distances_of_other_pairs_Å": {"Cu–Cm": 3.24, "Cu–Cu": 3.4, "Ba–Cu": 3.41, "Tl–Ba": 3.67, "Ba–Cm": 3.7, "Tl–Tl": 3.89, "Ba–Ba": 3.89, "Cm–Cm": 3.89}, "lowest_mixture_of_other_formulas": [{"formula": "Ba2Cu3CmO6", "space_group": "P4/mmm", "share_of_atoms": 0.462, "formation_energy_eV_per_atom": -2.121, "structure_is_by_analogy": true}, {"formula": "Tl2BaO4", "space_group": "Pnma", "share_of_atoms": 0.269, "formation_energy_eV_per_atom": -1.528, "structure_is_from": "the Materials Project"}, {"formula": "BaCmO3", "space_group": "Pnma", "share_of_atoms": 0.192, "formation_energy_eV_per_atom": -3.146, "structure_is_by_analogy": true}, {"formula": "CuO", "space_group": "C2/c", "share_of_atoms": 0.077, "formation_energy_eV_per_atom": -0.813, "structure_is_from": "the Materials Project"}], "energy_above_that_mixture_meV_per_atom": -16}, "structure": {"cell": {"a": 3.89, "b": 12.58, "c": 3.915}, "sites": [["Tl", "1a", 0, 0, 0], ["Ba", "2h", 0.5, 0.2061, 0.44], ["Cu", "2g", 0, 0.365, 0.9399], ["Cm", "1d", 0.5, 0.5, 0.4404], ["O", "1c", 0.5, 0, 0.3278], ["O", "2g", 0, 0.1658, 0.923], ["O", "2g", 0, 0.3799, 0.4399], ["O", "2h", 0.5, 0.3806, 0.9413]], "relaxed_in": "r²SCAN+U (U = 3 eV on Cu)", "before_relaxation": {"source": "a guess, made by putting other elements into another crystal's structure, with its cell estimated from like compounds, by learned potentials and a fit to DFT's volumes", "space_group": "Pmm2", "cell": {"a": 3.875, "b": 12.711, "c": 3.894}, "sites": [["Tl", "1a", 0, 0, 0], ["Ba", "2h", 0.5, 0.2051, 0.4355], ["Cu", "2g", 0, 0.3641, 0.9317], ["Cm", "1d", 0.5, 0.5, 0.4317], ["O", "1c", 0.5, 0, 0.32], ["O", "2g", 0, 0.1665, 0.9238], ["O", "2g", 0, 0.3802, 0.4316], ["O", "2h", 0.5, 0.3808, 0.933]]}}, "notes_on_the_results": {"notes": ["Through its 4 O, Tl shares edges with 4 Ba, and corners with 2 Tl (Tl–O–Tl 113°), 4 Ba and 2 Cu. Through its 9 O, Ba shares faces with 4 Ba, 4 Cu and 1 Cm, edges with 2 Tl, and corners with 2 Tl, 5 Ba and 4 Cm. Through its 5 O, Cu shares faces with 4 Ba, edges with 4 Cm, and corners with 1 Tl and 4 Cu (Cu–O–Cu 168 to 169°). Through its 8 O, Cm shares faces with 2 Ba, edges with 8 Cu and 4 Cm, and corners with 8 Ba.", "The formation energy is relative to hcp Tl, bcc Ba, Cu's fitted energy, antiferromagnetic distorted double hcp Cm and O₂'s fitted energy.", "The relaxed crystal is itself among the listed phases, one built by analogy with a form of TlBa₂NdCu₂O₇.", "Occupations of the d shells' natural orbitals, out of 1 for each spin, with U = 3 eV on Cu: Cu, majority 1.00 × 3, 0.98, 0.97 and minority 1.00 × 3, 0.97, 0.44.", "The electrons with a U may settle in several states, and this is the lowest that a search found in this cell."]}, "run_times": {"relaxation_and_ground_state": ["r²SCAN+U single point, 5 runs (spin-polarised): from 74 s (13 atoms, 50 k-points) to 2.4 min (13 atoms, 144 k-points, light settings) on 4 vCPUs (Intel Xeon), summing to 8.4 min.", "r²SCAN+U single point, 17 runs (spin-polarised): from 45 s (26 atoms, 72 k-points, light settings) to 3.4 min (26 atoms, 100 k-points) on 16 vCPUs (Intel Xeon), summing to 22 min.", "r²SCAN+U relaxation, 3 runs (spin-polarised): from 5.6 min (26 atoms, 48 k-points, 6 steps) to 11 min (13 atoms, 480 k-points, 5 steps) on 16 vCPUs (Intel Xeon), summing to 23 min.", "r²SCAN+U search for the lowest filling of the orbitals (26 atoms, 9 k-points, spin-polarised, light settings): 65 s on 4 vCPUs (Intel Xeon).", "r²SCAN+U single point with band energies, 3 runs (26 atoms, spin-polarised): from 97 s (32 k-points, bands at 10 k-points) to 4.6 min (100 k-points, bands at 107 k-points) on 16 vCPUs (Intel Xeon), summing to 8.9 min.", "r²SCAN+U+SOC single point with band energies (26 atoms, 32 k-points, bands at 10 k-points): 6.1 min on 16 vCPUs (Intel Xeon).", "Together these used 16 vCPU-hours."]}}